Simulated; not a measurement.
{"material": "BaTiO₃/KTa₀.₅Nb₀.₅O₃ on SrTiO₃(001)", "family": "junctions of perovskite oxides", "design": {"substrate": "SrTiO3", "face": "001", "first": "BaTiO3", "second": "KTa0.5Nb0.5O3"}, "junction": "BaTiO₃/KTa₀.₅Nb₀.₅O₃ on SrTiO₃(001)", "structure": "perovskite", "substrate": "SrTiO₃", "face": "(001)", "method": {"program": "dft", "version": "0.2.0 for most permittivities and relaxations of superlattices", "settings": "PAW at 520 eV. Each layer is relaxed in r²SCAN as a strained bulk crystal. Its band edges are those of a dielectric-dependent hybrid, which is PBE0 with its share of exact exchange set once to the inverse of the layer's electronic permittivity in r²SCAN. r²SCAN adds the shifts from a finer k-mesh and from spin–orbit coupling. The potentials at the atoms of an r²SCAN superlattice line up the two layers, whose middles are held while the interfaces relax, and the barriers are the mean of its two interfaces'."}, "check_against_measurements": {"summary": "The barrier for holes was compared with five measured junctions (Schafranek et al., 2011; Treske et al., 2015; Baniecki et al., 2017; Kim et al., 2019; Hoffmann et al., 2026), which are too few for a verdict. Two of the five are photoemission values that their authors think 0.3 and 0.4 eV too small, and two more junctions were left out since laboratories disagree. Its mean error was 0.58 eV in a value, more than the measured values' mean size of 0.34 eV, and 0.43 eV in a change between two junctions, which beats predicting no change (0.73 eV) only through one of the five. Two barriers calculated as 1.1 eV were measured as 0.16 and 0.30 eV, and one calculated as −0.54 eV as 0.15 eV. HSE06, which hadn't been chosen beforehand, did better on the same five, with 0.37 eV in a value and 0.16 eV in a change. The barrier for electrons did worse than predicting no change, with a mean error of 1.2 eV on six junctions, whose values were derived from valence offsets and gaps, or from tunnelling fits that their authors call underestimates (Kim et al., 2017 and 2019; Cho et al., 2021). Alloys and the gaps are unchecked.", "properties": {"barrier for holes": {"bar": "missed, with too few cases, an error in a change of 0.43 eV, against a bar of 0.35 and 0.73 for predicting no change, and an error in a value of 0.58 eV, against a bar of 0.17", "least_change_taken_as_resolved": "0.75 eV"}}, "failed": {"barrier for electrons": "an error in a change of 0.83 eV, against a bar of 0.13 and 0.27 for predicting no change"}}, "warnings": "An alloy is one small ordered cell, the interfaces are undoped, and the atoms don't vibrate. Whether a layer could be grown, or would relax its strain, separate or take another structure, is untested. Each bulk layer keeps a centre of inversion, so a ferroelectric is calculated unpolarised. The superlattice's free planes can polarise. In five junctions with a titanate, barring their moves in the plane changed the r²SCAN line-up by up to 0.05 eV. Relaxed in the DFT code's r²SCAN, eleven alloys' lattice constants lay from 0.1% below to 0.8% above the interpolated ones, so an alloy's strains can be out by that much. Two B cations in equal amounts are in rock-salt order, whose gap may be far from a random alloy's. The layers share an AO plane at one interface and a BO₂ plane at the other, and the barriers are the mean of the two. Those planes leave no charge even where the cations' valences differ, so any electron gas is left out.", "definitions": "The barrier for electrons is the second layer's conduction edge less the first's, and that for holes is the first's valence edge less the second's. Of the four methods, the last is the result, and the only one that the check against measurements speaks of. The substrate only sets the lattice in the plane. Strain is positive under tension, against a lattice that in an alloy is interpolated linearly between calculated ones.", "barriers_from_the_first_layer_into_the_second_eV": {"r²SCAN": {"electrons": -0.233, "holes": 0.377}, "HSE06": {"electrons": -0.354, "holes": 0.358}, "dielectric-dependent hybrid": {"electrons": -0.245, "holes": 0.493}, "that hybrid with spin–orbit coupling": {"electrons": -0.316, "holes": 0.49}}, "calculated_alignment": "staggered (type II)", "layers": [{"material": "BaTiO₃", "is_an_ordered_model_of_an_alloy": false, "strains_along_the_cell_vectors_in_the_plane_percent": [-2.21, -2.21], "principal_strains_in_the_plane_percent": [-2.21, -2.21], "strain_along_the_growth_percent": 1.7, "mean_bonds_A": {"Ti–O": 1.979}, "mean_B_O_B_angles_degrees": {"in the plane": 180.0, "across the plane": 180.0}, "electronic_permittivity_r2scan": 6.0, "share_of_exact_exchange": 0.167, "orbitals_of_the_edges_r2scan": {"valence": {"O 2p": 1.0}, "conduction": {"Ti 3d": 1.0}}, "gap_eV": {"r²SCAN": 2.156, "HSE06": 3.223, "dielectric-dependent hybrid": 3.214, "that hybrid with spin–orbit coupling": 3.203}, "structure_before_relaxing_A": {"symbols": ["O", "O", "O", "O", "O", "O", "O", "O", "O", "O", "O", "O", "Ti", "Ti", "Ti", "Ti", "Ba", "Ba", "Ba", "Ba"], "cell": [[5.524, 0.0, 0.0], [0.0, 5.524, 0.0], [0.0, 0.0, 8.095968]], "positions": [[1.2429, 1.5191, -0.202422], [4.0049, 1.2429, 0.202422], [1.5191, 4.2811, -0.202422], [4.2811, 4.0049, 0.202422], [0.276169, 0.0, 2.023992], [2.485831, 2.762, 2.023992], [1.2429, 1.5191, 4.250406], [4.0049, 1.2429, 3.845562], [1.5191, 4.2811, 4.250406], [4.2811, 4.0049, 3.845562], [-0.276169, 0.0, 6.071976], [3.038169, 2.762, 6.071976], [0.0, 0.0, 0.0], [2.762, 2.762, 0.0], [0.0, 0.0, 4.047984], [2.762, 2.762, 4.047984], [2.762, 0.0, 2.023992], [0.0, 2.762, 2.023992], [2.762, 0.0, 6.071976], [0.0, 2.762, 6.071976]]}, "structure_after_relaxing_A": {"symbols": ["O", "O", "O", "O", "O", "O", "O", "O", "O", "O", "O", "O", "Ti", "Ti", "Ti", "Ti", "Ba", "Ba", "Ba", "Ba"], "cell": [[5.524, 0.0, 0.0], [0.0, 5.524, 0.0], [0.0, 0.0, 8.123792]], "positions": [[1.380992, 1.381013, 8.123798], [4.142992, 1.380987, -5e-06], [1.381008, 4.143013, 8.123798], [4.143008, 4.142987, -5e-06], [5e-06, 1.4e-05, 2.030948], [2.761995, 2.762014, 2.030948], [1.380992, 1.381013, 4.061891], [4.142992, 1.380987, 4.061901], [1.381008, 4.143013, 4.061891], [4.143008, 4.142987, 4.061901], [5.523995, -1.4e-05, 6.092844], [2.762005, 2.761986, 6.092844], [0.0, 0.0, 0.0], [2.762, 2.762, 0.0], [0.0, 0.0, 4.061896], [2.762, 2.762, 4.061896], [2.76201, 2.3e-05, 2.030948], [-1e-05, 2.762023, 2.030948], [2.76199, -2.3e-05, 6.092844], [1e-05, 2.761977, 6.092844]]}}, {"material": "KTa₀.₅Nb₀.₅O₃", "is_an_ordered_model_of_an_alloy": true, "strains_along_the_cell_vectors_in_the_plane_percent": [-2.18, -2.18], "principal_strains_in_the_plane_percent": [-2.18, -2.18], "strain_along_the_growth_percent": 0.86, "mean_bonds_A": {"Ta–O": 1.972, "Nb–O": 1.974}, "mean_B_O_B_angles_degrees": {"in the plane": 179.9, "across the plane": 180.0}, "electronic_permittivity_r2scan": 5.23, "share_of_exact_exchange": 0.191, "orbitals_of_the_edges_r2scan": {"valence": {"O 2p": 0.999}, "conduction": {"Ta 5d": 0.428, "Nb 4d": 0.568}}, "gap_eV": {"r²SCAN": 2.3, "HSE06": 3.226, "dielectric-dependent hybrid": 3.461, "that hybrid with spin–orbit coupling": 3.378}, "structure_before_relaxing_A": {"symbols": ["O", "O", "O", "O", "O", "O", "O", "O", "O", "O", "O", "O", "Ta", "Nb", "Nb", "Ta", "K", "K", "K", "K"], "cell": [[5.524, 0.0, 0.0], [0.0, 5.524, 0.0], [0.0, 0.0, 8.092222]], "positions": [[1.2429, 1.5191, -0.202307], [4.0049, 1.2429, 0.202307], [1.5191, 4.2811, -0.202307], [4.2811, 4.0049, 0.202307], [0.276198, 0.0, 2.023055], [2.485802, 2.762, 2.023055], [1.2429, 1.5191, 4.248418], [4.0049, 1.2429, 3.843804], [1.5191, 4.2811, 4.248418], [4.2811, 4.0049, 3.843804], [-0.276198, 0.0, 6.069166], [3.038198, 2.762, 6.069166], [0.0, 0.0, 0.0], [2.762, 2.762, 0.0], [0.0, 0.0, 4.046111], [2.762, 2.762, 4.046111], [2.762, 0.0, 2.023055], [0.0, 2.762, 2.023055], [2.762, 0.0, 6.069166], [0.0, 2.762, 6.069166]]}, "structure_after_relaxing_A": {"symbols": ["O", "O", "O", "O", "O", "O", "O", "O", "O", "O", "O", "O", "Ta", "Nb", "Nb", "Ta", "K", "K", "K", "K"], "cell": [[5.524, 0.0, 0.0], [0.0, 5.524, 0.0], [0.000159, 0.0, 8.055068]], "positions": [[1.381514, 1.382633, 8.055112], [4.141329, 1.381298, -6.7e-05], [1.382831, 4.142702, 8.055135], [4.142646, 4.141367, -4.4e-05], [-2.8e-05, -3.6e-05, 2.007896], [2.762108, 2.761964, 2.019638], [1.379409, 1.380702, 4.027467], [4.143434, 1.379367, 4.027578], [1.380726, 4.144633, 4.02749], [4.144751, 4.143298, 4.027601], [5.524188, 3.6e-05, 6.047172], [2.762051, 2.762036, 6.03543], [0.0, -0.0, 0.0], [2.762, 2.762, 0.0], [8e-05, -0.0, 4.027534], [2.76208, 2.762, 4.027534], [2.762051, -1.1e-05, 2.01378], [2.8e-05, 2.761989, 2.013754], [2.762108, 1.1e-05, 6.041288], [0.000131, 2.762011, 6.041314]]}}], "superlattice": {"thicknesses_A": {"BaTiO₃": 22.3, "KTa₀.₅Nb₀.₅O₃": 26.2}, "atoms_held": [1, 3, 6, 8, 11, 14, 17, 20, 23, 26, 29, 31, 34, 36, 39, 42, 45, 48, 51, 53, 56, 59, 63, 66, 70, 73, 76, 79, 82, 85, 89, 92, 95, 98, 102, 105, 108, 111, 115, 118], "structure_before_relaxing_A": {"symbols": ["O", "O", "O", "O", "O", "O", "O", "O", "O", "O", "O", "O", "O", "O", "O", "O", "O", "O", "O", "O", "O", "O", "O", "O", "O", "O", "O", "O", "O", "O", "O", "O", "O", "Ti", "Ti", "Ti", "Ti", "Ti", "Ti", "Ti", "Ti", "Ti", "Ti", "Ti", "Ba", "Ba", "Ba", "Ba", "Ba", "Ba", "Ba", "Ba", "Ba", "Ba", "Ba", "O", "O", "O", "O", "O", "O", "O", "O", "O", "O", "O", "O", "O", "O", "O", "O", "O", "O", "O", "O", "O", "O", "O", "O", "O", "O", "O", "O", "O", "O", "O", "O", "O", "O", "O", "O", "O", "O", "O", "Ta", "Ta", "Ta", "Nb", "Nb", "Nb", "Nb", "Nb", "Nb", "Nb", "Ta", "Ta", "Ta", "K", "K", "K", "K", "K", "K", "K", "K", "K", "K", "K", "K", "K"], "cell": [[5.524, 0.0, 0.0], [0.0, 5.524, 0.0], [0.000517, 0.0, 48.519399]], "positions": [[1.380992, 1.381013, 6e-06], [1.380992, 1.381013, 8.123798], [1.380992, 1.381013, 16.24759], [4.142992, 1.380987, 8.123787], [4.142992, 1.380987, 16.247579], [1.381008, 4.143013, 6e-06], [1.381008, 4.143013, 8.123798], [1.381008, 4.143013, 16.24759], [4.143008, 4.142987, 8.123787], [4.143008, 4.142987, 16.247579], [5.524005, 1.4e-05, 2.030948], [5.524005, 1.4e-05, 10.15474], [5.524005, 1.4e-05, 18.278532], [2.761995, 2.762014, 2.030948], [2.761995, 2.762014, 10.15474], [2.761995, 2.762014, 18.278532], [1.380992, 1.381013, 4.061891], [1.380992, 1.381013, 12.185683], [1.380992, 1.381013, 20.309475], [4.142992, 1.380987, 4.061901], [4.142992, 1.380987, 12.185693], [4.142992, 1.380987, 20.309485], [1.381008, 4.143013, 4.061891], [1.381008, 4.143013, 12.185683], [1.381008, 4.143013, 20.309475], [4.143008, 4.142987, 4.061901], [4.143008, 4.142987, 12.185693], [4.143008, 4.142987, 20.309485], [5.523995, 5.523986, 6.092844], [5.523995, 5.523986, 14.216636], [2.762005, 2.761986, 6.092844], [2.762005, 2.761986, 14.216636], [2.762005, 2.761986, 22.340428], [0.0, 0.0, -0.0], [5.524, 0.0, 8.123792], [5.524, 0.0, 16.247584], [2.762, 2.762, 8.123792], [2.762, 2.762, 16.247584], [5.524, 0.0, 4.061896], [5.524, 0.0, 12.185688], [5.524, 0.0, 20.30948], [2.762, 2.762, 4.061896], [2.762, 2.762, 12.185688], [2.762, 2.762, 20.30948], [2.76201, 2.3e-05, 2.030948], [2.76201, 2.3e-05, 10.15474], [2.76201, 2.3e-05, 18.278532], [5.52399, 2.762023, 2.030948], [5.52399, 2.762023, 10.15474], [5.52399, 2.762023, 18.278532], [2.76199, 5.523977, 6.092844], [2.76199, 5.523977, 14.216636], [5.52401, 2.761977, 6.092844], [5.52401, 2.761977, 14.216636], [5.52401, 2.761977, 22.340428], [1.381394, 1.382633, 24.354239], [1.381553, 1.382633, 32.409307], [1.381712, 1.382633, 40.464375], [4.141368, 1.381298, 24.354128], [4.141527, 1.381298, 32.409196], [4.141686, 1.381298, 40.464264], [4.141845, 1.381298, 48.519332], [1.382711, 4.142702, 24.354262], [1.38287, 4.142702, 32.40933], [1.383029, 4.142702, 40.464398], [4.142685, 4.141367, 24.354151], [4.142844, 4.141367, 32.409219], [4.143003, 4.141367, 40.464287], [4.143162, 4.141367, 48.519355], [5.524011, 5.523964, 26.362091], [5.52417, 5.523964, 34.417159], [5.524329, 5.523964, 42.472227], [2.762147, 2.761964, 26.373833], [2.762306, 2.761964, 34.428901], [2.762465, 2.761964, 42.483969], [1.379448, 1.380702, 28.381662], [1.379607, 1.380702, 36.43673], [1.379766, 1.380702, 44.491798], [4.143473, 1.379367, 28.381773], [4.143632, 1.379367, 36.436841], [4.143791, 1.379367, 44.491909], [1.380765, 4.144633, 28.381685], [1.380924, 4.144633, 36.436753], [1.381083, 4.144633, 44.491821], [4.14479, 4.143298, 28.381796], [4.144949, 4.143298, 36.436864], [4.145108, 4.143298, 44.491932], [5.524068, 3.6e-05, 22.346299], [5.524227, 3.6e-05, 30.401367], [5.524386, 3.6e-05, 38.456435], [0.000545, 3.6e-05, 46.511503], [2.76209, 2.762036, 30.389625], [2.762249, 2.762036, 38.444693], [2.762408, 2.762036, 46.499761], [5.524039, 0.0, 24.354195], [5.524198, 0.0, 32.409263], [5.524357, 0.0, 40.464331], [2.762039, 2.762, 24.354195], [2.762198, 2.762, 32.409263], [2.762357, 2.762, 40.464331], [2.762, 2.762, 0.0], [5.524119, 0.0, 28.381729], [5.524278, 0.0, 36.436797], [5.524437, 0.0, 44.491865], [2.762119, 2.762, 28.381729], [2.762278, 2.762, 36.436797], [2.762437, 2.762, 44.491865], [2.76209, 5.523989, 26.367975], [2.762249, 5.523989, 34.423043], [2.762408, 5.523989, 42.478111], [5.524067, 2.761989, 26.367949], [5.524226, 2.761989, 34.423017], [5.524385, 2.761989, 42.478085], [2.761988, 1.1e-05, 22.340415], [2.762147, 1.1e-05, 30.395483], [2.762306, 1.1e-05, 38.450551], [2.762465, 1.1e-05, 46.505619], [5.52417, 2.762011, 30.395509], [5.524329, 2.762011, 38.450577], [5.524488, 2.762011, 46.505645]]}, "structure_after_relaxing_A": {"symbols": ["O", "O", "O", "O", "O", "O", "O", "O", "O", "O", "O", "O", "O", "O", "O", "O", "O", "O", "O", "O", "O", "O", "O", "O", "O", "O", "O", "O", "O", "O", "O", "O", "O", "Ti", "Ti", "Ti", "Ti", "Ti", "Ti", "Ti", "Ti", "Ti", "Ti", "Ti", "Ba", "Ba", "Ba", "Ba", "Ba", "Ba", "Ba", "Ba", "Ba", "Ba", "Ba", "O", "O", "O", "O", "O", "O", "O", "O", "O", "O", "O", "O", "O", "O", "O", "O", "O", "O", "O", "O", "O", "O", "O", "O", "O", "O", "O", "O", "O", "O", "O", "O", "O", "O", "O", "O", "O", "O", "O", "Ta", "Ta", "Ta", "Nb", "Nb", "Nb", "Nb", "Nb", "Nb", "Nb", "Ta", "Ta", "Ta", "K", "K", "K", "K", "K", "K", "K", "K", "K", "K", "K", "K", "K"], "cell": [[5.524, 0.0, 0.0], [0.0, 5.524, 0.0], [0.000517, 0.0, 48.519399]], "positions": [[1.366945, 1.366901, 0.006123], [1.380992, 1.381013, 8.123798], [1.38888, 1.38828, 16.243506], [4.142992, 1.380987, 8.123787], [4.13517, 1.388265, 16.243586], [1.366858, 4.156935, 0.005896], [1.381008, 4.143013, 8.123798], [1.388848, 4.136204, 16.243331], [4.143008, 4.142987, 8.123787], [4.135213, 4.136178, 16.243438], [5.523882, 0.000278, 2.128486], [5.524005, 1.4e-05, 10.15474], [5.524365, 0.000267, 18.230907], [2.762151, 2.762046, 1.968102], [2.761995, 2.762014, 10.15474], [2.761826, 2.762658, 18.319264], [1.389953, 1.390668, 4.073249], [1.380992, 1.381013, 12.185683], [1.369722, 1.387546, 20.298125], [4.13351, 1.390508, 4.073369], [4.142992, 1.380987, 12.185693], [4.154372, 1.387553, 20.298008], [1.390107, 4.134241, 4.073108], [1.381008, 4.143013, 12.185683], [1.369763, 4.137673, 20.298197], [4.133699, 4.134032, 4.073278], [4.143008, 4.142987, 12.185693], [4.15436, 4.137647, 20.298066], [5.524007, 5.524066, 6.152701], [5.523995, 5.523986, 14.216636], [2.761938, 2.762149, 6.086708], [2.762005, 2.761986, 14.216636], [2.762157, 2.762639, 22.401391], [-0.000436, 0.000876, -0.193713], [5.524, 0.0, 8.123792], [5.524075, 6.2e-05, 16.280187], [2.762, 2.762, 8.123792], [2.762054, 2.76212, 16.17559], [5.524354, -0.000147, 3.99871], [5.524, 0.0, 12.185688], [5.524183, 0.00052, 20.360308], [2.76229, 2.761877, 4.147655], [2.762, 2.762, 12.185688], [2.762139, 2.762616, 20.210155], [2.761986, 0.000356, 2.047212], [2.76201, 2.3e-05, 10.15474], [2.762133, 0.000376, 18.290482], [5.523853, 2.762237, 2.047202], [5.52399, 2.762023, 10.15474], [5.524038, 2.762345, 18.264695], [2.762044, 5.524057, 6.10396], [2.76199, 5.523977, 14.216636], [5.524052, 2.762034, 6.103955], [5.52401, 2.761977, 14.216636], [5.524065, 2.762511, 22.235903], [1.370366, 1.388587, 24.367437], [1.381553, 1.382633, 32.409307], [1.381465, 1.380498, 40.458258], [4.153282, 1.388239, 24.367586], [4.141527, 1.381298, 32.409196], [4.143952, 1.38144, 40.458077], [4.157521, 1.367359, 48.525372], [1.370634, 4.136685, 24.36747], [1.38287, 4.142702, 32.40933], [1.380501, 4.142996, 40.458278], [4.153604, 4.136401, 24.367523], [4.142844, 4.141367, 32.409219], [4.143011, 4.143944, 40.458153], [4.157502, 4.157427, 48.525435], [5.524125, 5.524358, 26.369733], [5.52417, 5.523964, 34.417159], [5.524492, 5.52406, 42.458131], [2.761854, 2.762459, 26.407812], [2.762306, 2.761964, 34.428901], [2.762322, 2.76248, 42.463362], [1.377668, 1.377632, 28.40026], [1.379607, 1.380702, 36.43673], [1.374767, 1.384621, 44.468454], [4.146495, 1.37766, 28.400185], [4.143632, 1.379367, 36.436841], [4.140355, 1.375042, 44.468171], [1.377705, 4.146977, 28.400341], [1.380924, 4.144633, 36.436753], [1.384579, 4.149957, 44.468855], [4.146433, 4.146971, 28.400202], [4.144949, 4.143298, 36.436864], [4.149653, 4.140438, 44.468655], [5.524019, 0.000496, 22.353862], [5.524125, 9.9e-05, 30.410043], [5.524386, 3.6e-05, 38.456435], [3.2e-05, 0.000926, 46.482424], [2.762198, 2.762099, 30.4087], [2.762249, 2.762036, 38.444693], [2.762369, 2.762102, 46.462564], [5.523964, 0.000516, 24.398537], [5.524198, 0.0, 32.409263], [5.524247, 0.000218, 40.435569], [2.761993, 2.762522, 24.315514], [2.762198, 2.762, 32.409263], [2.762208, 2.762257, 40.459284], [2.761697, 2.762649, -0.039078], [5.524, 0.000212, 28.415572], [5.524278, 0.0, 36.436797], [5.523966, 0.000423, 44.435075], [2.761981, 2.762218, 28.366455], [2.762278, 2.762, 36.436797], [2.761925, 2.762452, 44.477747], [2.762003, 5.524343, 26.384847], [2.762249, 5.523989, 34.423043], [2.762481, 5.524103, 42.458824], [5.52399, 2.76241, 26.397108], [5.524226, 2.761989, 34.423017], [5.524283, 2.762086, 42.458785], [2.761998, 0.000544, 22.245627], [2.762076, 0.000137, 30.403324], [2.762306, 1.1e-05, 38.450551], [2.762339, 0.000631, 46.497805], [5.524119, 2.76205, 30.403525], [5.524329, 2.762011, 38.450577], [5.524003, 2.762369, 46.497779]]}}, "run_times": ["r²SCAN relaxation of a strained layer in the DFT code, 4 runs (20 atoms): 35 to 69 s each on 16 vCPUs (AMD EPYC, Intel Xeon).", "r²SCAN bands and permittivity of a strained layer in the DFT code (20 atoms): 29 s on 16 vCPUs (AMD EPYC).", "r²SCAN, HSE06, dielectric-dependent hybrid and spin–orbit levels of a strained layer in the DFT code, 2 runs (20 atoms): 61 to 186 s each on 16 vCPUs (AMD EPYC).", "r²SCAN bands and permittivity of a strained layer in the DFT code (20 atoms): 442 s on 16 vCPUs (AMD EPYC).", "r²SCAN relaxation of the superlattice (120 atoms): 489 s on 16 vCPUs (Intel Xeon)."]}